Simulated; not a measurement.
{"material": "amorphous SiO₂/largely crystalline HfO₂ with an oxide layer of 50% B and 50% P", "family": "dipole layers between amorphous silica and largely crystalline hafnia", "design": {"dopant": "P", "codopant": "B", "share": 50}, "added_cations_1e14_per_cm2": {"B": 3.63, "P": 3.63}, "method": "Learned potentials made this structure. NEP89 quenched the two films, and PET-MAD relaxed them, and then, with every mass set to 25 u, melted the middle of the stack at 5000 K, held it at 3200 K for 4.5 ps, cooled it to 1400 K in 9 ps and then to 100 K, and relaxed it. r²SCAN at 500 eV (PAW, Γ point, dipole correction) then relaxed it for up to 12 steps, towards 0.12 eV/Å. Atoms tagged 0 stayed where the potentials put them, and those tagged 2 moved as one body. The undoped stacks' and crystalline oxides' values were calculated beforehand in the DFT code, with the same PAW files. A threshold shift is the vacuum step of a blank, which is the same stack with a layer of HfO₂, less this stack's. In trials with P alone, no chain of bonds joined the silica to the hafnia in 3 of 16 cells. The shift of such a cell is that of two separate faces with the oxide between them, and not of a bonded gate stack.", "check_against_measurements": "This method missed its check: for six elements, differences between mean shifts were 0.32 V off, where 0.25 was allowed and predicting no change gives 0.44. That supports a large change's direction, and not its size. The other quantities are unchecked. No measured shift was compared for B. No measured shift was compared for P.", "limits": "There is no silicon channel, gate metal or fixed charge, and the layer was put at the interface by hand. The potentials have no explicit long-range electrostatics. PET-MAD's energies favour large dipoles more than r²SCAN's do, so it probably exaggerates differences between layers. The slab's free faces can set its gap. The melt's height is fixed by an assumed volume for each oxide, which the added thickness mostly repeats.", "note": "This is one small glass. Its step scatters from glass to glass by 0.6 to 1.2 V, depending on the layer, so only the mean of many is a prediction. A state's shares are as the DFT code divides it among the atoms, and another division would give other shares.", "zero_of_the_shifts": "The blank only adds HfO₂ to HfO₂, which should shift nothing, yet its vacuum step lies 0.26 ± 0.05 V from that of the stack with no layer, for an unknown cause. So the zero of these shifts is unsure by about that much, and those from the blank were mostly more negative than the measured ones.", "threshold_shift_of_all_cells_V": {"mean": -0.343, "standard_error": 0.113, "cells": 126, "mean_from_the_stack_with_no_layer": -0.078}, "r2SCAN": {"vacuum_step_hafnia_less_silica_eV": -1.172, "slab_gap_eV": 4.303, "highest_filled_state_shares": {"Si": 0.0, "O": 0.95, "Hf": 0.05, "B": 0.0, "P": 0.0}, "lowest_empty_state_shares": {"Si": 0.0, "O": 0.38, "Hf": 0.62, "B": 0.0, "P": 0.01}, "threshold_shift_V": -0.355, "largest_force_left_eV_per_angstrom": 0.103, "dopants": {"B": {"effective_coordination_number": 2.91, "oxygen_bond_angstrom": 1.373, "share_of_its_oxygens_on_Si": 0.11, "share_of_its_oxygens_on_Hf": 0.44}, "P": {"effective_coordination_number": 3.97, "oxygen_bond_angstrom": 1.535, "share_of_its_oxygens_on_Si": 0.06, "share_of_its_oxygens_on_Hf": 0.81}}, "Si_O_Si_bridges": 46, "oxygens_on_one_Si": 4, "O_O_bonds": 0}, "structure_from_the_learned_potentials": {"cell_angstrom": [10.5, 10.5, 30.0], "elements": "Si O O O O O O O O O Si O Si O O Si Si Si O O O O Si O O O O O Si O O Si O O O Si Si O O O O O O O O Si O Si O O Si Si Si O Si Si Si Si O O Si O O Si O O O Si O O Si O O O Hf Hf Hf O O Hf Hf O O O O Hf O O O Hf O O Hf O O O Hf O O Hf Hf Hf O Hf O O O O Hf O Hf O O O Hf Hf O O O O Hf O Hf O Hf O O O O Hf O O O O O O O Hf O O O O Hf Hf B P O O P P O O B O B B O O P O O O O O O O O O", "tags": "101111111000101100001001001001001111110001001000101111111000110011000111211211111111222211121212121221211221222221112122212122121222112111211222111111111111111111111111", "positions_angstrom": [[6.882, 4.551, 11.77], [1.604, 3.578, 8.875], [8.846, 1.365, 10.302], [1.872, 1.995, 11.18], [7.182, 6.123, 12.234], [8.198, 9.608, 10.035], [7.036, 0.283, 12.098], [6.039, 4.567, 10.388], [5.362, 9.13, 10.805], [5.848, 6.997, 9.237], [1.526, 3.075, 7.341], [8.261, 9.441, 5.61], [8.46, 0.112, 11.329], [1.726, 1.472, 7.276], [9.936, 6.448, 12.233], [0.38, 6.819, 13.523], [8.939, 3.014, 6.256], [4.393, 4.19, 7.283], [9.164, 0.213, 7.733], [5.529, 4.785, 6.225], [5.882, 4.244, 15.425], [5.599, 0.946, 6.439], [9.341, 0.075, 6.116], [0.616, 8.413, 13.401], [7.541, 5.536, 7.795], [2.897, 3.779, 6.678], [4.334, 0.78, 11.976], [0.413, 10.182, 5.854], [8.28, 0.438, 9.054], [1.876, 6.201, 13.315], [4.138, 5.215, 8.516], [7.196, 8.347, 6.242], [1.714, 4.473, 11.497], [3.816, 9.043, 20.328], [2.753, 10.432, 10.101], [0.657, 9.406, 12.162], [2.072, 9.094, 9.548], [6.178, 3.613, 12.867], [1.435, 9.415, 8.094], [3.192, 10.084, 6.206], [8.231, 4.339, 5.553], [9.721, 10.172, 12.206], [5.116, 2.912, 7.979], [6.744, 0.899, 8.769], [8.458, 6.709, 9.961], [7.1, 5.345, 6.235], [7.702, 2.66, 7.28], [7.386, 6.855, 8.738], [3.302, 8.003, 9.412], [7.171, 6.848, 5.555], [2.155, 3.367, 10.397], [4.488, 4.878, 10.086], [2.776, 0.708, 11.495], [8.459, 4.344, 11.326], [4.847, 8.53, 9.403], [8.636, 6.002, 11.425], [5.534, 10.171, 12.036], [1.708, 10.411, 6.837], [7.702, 8.119, 7.772], [9.097, 1.572, 5.465], [5.128, 3.754, 14.104], [3.79, 4.485, 13.519], [4.488, 10.1, 8.435], [6.295, 1.896, 7.577], [0.963, 8.713, 10.691], [1.887, 10.389, 12.57], [5.653, 8.899, 6.26], [4.717, 10.113, 6.826], [10.487, 3.394, 6.767], [3.766, 3.438, 10.328], [2.823, 5.254, 12.425], [3.861, 5.847, 11.272], [4.715, 5.932, 24.535], [0.936, 7.564, 18.936], [5.174, 5.818, 18.879], [6.154, 9.435, 23.008], [0.004, 5.724, 19.039], [4.59, 2.218, 14.489], [1.167, 9.429, 20.832], [5.374, 2.207, 19.06], [2.283, 7.589, 20.473], [9.061, 3.085, 19.574], [6.273, 2.793, 20.793], [6.347, 5.948, 20.697], [2.273, 5.934, 24.484], [0.903, 2.434, 23.003], [9.966, 9.434, 24.535], [5.039, 0.685, 22.717], [3.605, 6.129, 20.11], [7.651, 4.501, 16.404], [1.218, 2.418, 20.849], [10.288, 7.684, 22.72], [2.05, 9.839, 16.735], [5.04, 7.683, 22.722], [8.912, 1.639, 14.397], [10.289, 4.185, 22.719], [9.008, 7.314, 16.405], [2.273, 2.435, 24.476], [9.448, 5.517, 17.395], [8.82, 4.183, 24.112], [6.157, 2.434, 23.013], [7.626, 4.262, 20.417], [9.966, 5.934, 24.535], [7.775, 7.74, 20.3], [0.268, 2.668, 14.781], [5.039, 4.183, 22.721], [2.315, 0.682, 22.521], [8.76, 8.017, 18.446], [0.904, 5.935, 23.009], [2.273, 9.438, 24.482], [3.567, 4.182, 24.109], [7.524, 2.437, 24.491], [7.567, 4.18, 22.528], [0.123, 9.051, 16.868], [2.612, 4.065, 20.286], [10.212, 9.388, 19.114], [7.567, 0.69, 22.528], [3.652, 2.025, 20.176], [7.566, 7.684, 22.527], [4.714, 9.433, 24.532], [3.567, 0.682, 24.107], [8.912, 5.935, 20.311], [6.154, 5.933, 23.011], [8.688, 4.085, 14.741], [3.568, 7.682, 24.11], [7.524, 9.438, 24.482], [0.219, 0.256, 15.368], [2.317, 4.186, 22.523], [4.286, 6.552, 17.139], [8.818, 7.684, 24.111], [9.968, 2.433, 24.532], [10.288, 0.684, 22.717], [6.764, 4.491, 18.476], [1.186, 5.88, 20.922], [4.715, 2.432, 24.535], [4.276, 4.033, 18.989], [6.294, 9.295, 20.886], [2.18, 0.771, 20.424], [7.524, 5.935, 24.484], [1.666, 0.01, 18.56], [9.06, 9.144, 20.665], [2.316, 7.684, 22.526], [0.904, 9.434, 23.007], [8.82, 0.684, 24.111], [5.31, 9.394, 14.75], [4.507, 1.313, 15.728], [8.78, 2.77, 17.116], [5.21, 0.099, 19.053], [5.235, 9.272, 19.753], [3.96, 7.878, 16.482], [8.739, 9.209, 15.503], [3.771, 9.007, 17.53], [9.896, 9.711, 15.844], [2.616, 8.031, 15.748], [10.209, 1.409, 14.807], [9.38, 2.98, 14.586], [10.182, 6.615, 14.94], [1.381, 4.342, 18.838], [8.702, 2.041, 18.449], [5.35, 9.32, 13.422], [4.908, 1.998, 17.0], [3.069, 0.775, 15.783], [9.614, 0.803, 18.566], [5.442, 0.084, 15.465], [7.27, 1.57, 18.645], [7.326, 6.441, 16.209], [5.121, 8.232, 15.49], [5.815, 8.008, 19.012]]}, "structure_after_r2SCAN": {"cell_angstrom": [10.5, 10.5, 30.0], "elements": "Si O O O O O O O O O Si O Si O O Si Si Si O O O O Si O O O O O Si O O Si O O O Si Si O O O O O O O O Si O Si O O Si Si Si O Si Si Si Si O O Si O O Si O O O Si O O Si O O O Hf Hf Hf O O Hf Hf O O O O Hf O O O Hf O O Hf O O O Hf O O Hf Hf Hf O Hf O O O O Hf O Hf O O O Hf Hf O O O O Hf O Hf O Hf O O O O Hf O O O O O O O Hf O O O O Hf Hf B P O O P P O O B O B B O O P O O O O O O O O O", "tags": "101111111000101100001001001001001111110001001000101111111000110011000111211211111111222211121212121221211221222221112122212122121222112111211222111111111111111111111111", "positions_angstrom": [[6.846, 4.572, 11.761], [1.604, 3.578, 8.875], [8.842, 1.433, 10.251], [1.891, 2.052, 11.247], [7.161, 6.14, 12.214], [8.264, 9.643, 10.071], [7.072, 0.348, 12.071], [6.034, 4.597, 10.36], [5.455, 9.174, 10.731], [5.848, 6.997, 9.237], [1.526, 3.075, 7.341], [8.261, 9.441, 5.61], [8.507, 0.212, 11.321], [1.726, 1.472, 7.276], [9.921, 6.489, 12.16], [0.334, 6.891, 13.45], [8.939, 3.014, 6.256], [4.393, 4.19, 7.283], [9.164, 0.213, 7.733], [5.529, 4.785, 6.225], [5.653, 4.161, 15.346], [5.599, 0.946, 6.439], [9.341, 0.075, 6.116], [0.514, 8.498, 13.367], [7.541, 5.536, 7.795], [2.897, 3.779, 6.678], [4.386, 0.822, 11.86], [0.413, 10.182, 5.854], [8.28, 0.438, 9.054], [1.841, 6.321, 13.215], [4.138, 5.215, 8.516], [7.196, 8.347, 6.242], [1.654, 4.56, 11.407], [3.531, 9.008, 20.032], [2.702, 10.524, 10.045], [0.684, 9.488, 12.138], [2.077, 9.136, 9.547], [6.064, 3.633, 12.799], [1.435, 9.415, 8.094], [3.192, 10.084, 6.206], [8.231, 4.339, 5.553], [9.813, 10.361, 12.174], [5.116, 2.912, 7.979], [6.744, 0.899, 8.769], [8.457, 6.702, 9.945], [7.1, 5.345, 6.235], [7.702, 2.66, 7.28], [7.386, 6.855, 8.738], [3.31, 8.047, 9.462], [7.171, 6.848, 5.555], [2.139, 3.394, 10.397], [4.482, 4.904, 10.081], [2.811, 0.752, 11.461], [8.427, 4.346, 11.34], [4.861, 8.548, 9.383], [8.612, 6.003, 11.408], [5.584, 10.22, 11.953], [1.708, 10.411, 6.837], [7.702, 8.119, 7.772], [9.097, 1.572, 5.465], [4.958, 3.721, 13.985], [3.647, 4.497, 13.436], [4.488, 10.1, 8.435], [6.295, 1.896, 7.577], [0.969, 8.76, 10.692], [1.983, 10.378, 12.548], [5.653, 8.899, 6.26], [4.717, 10.113, 6.826], [10.487, 3.394, 6.767], [3.752, 3.474, 10.352], [2.755, 5.329, 12.344], [3.843, 5.9, 11.234], [4.434, 5.877, 24.232], [0.648, 7.52, 18.635], [4.884, 5.775, 18.587], [5.873, 9.38, 22.706], [-0.246, 5.669, 18.765], [4.4, 2.173, 14.272], [0.886, 9.382, 20.527], [5.086, 2.167, 18.786], [2.002, 7.551, 20.174], [8.767, 3.033, 19.292], [6.011, 2.743, 20.495], [6.057, 5.905, 20.408], [1.992, 5.879, 24.181], [0.623, 2.379, 22.7], [9.685, 9.378, 24.232], [4.758, 0.63, 22.414], [3.325, 6.098, 19.816], [7.459, 4.508, 16.182], [0.931, 2.373, 20.548], [10.007, 7.629, 22.418], [1.72, 9.844, 16.439], [4.759, 7.628, 22.419], [8.669, 1.724, 14.076], [10.008, 4.13, 22.416], [8.737, 7.34, 16.142], [1.992, 2.379, 24.174], [9.168, 5.528, 17.14], [8.539, 4.127, 23.809], [5.876, 2.378, 22.71], [7.35, 4.228, 20.128], [9.685, 5.878, 24.232], [7.498, 7.69, 20.01], [0.042, 2.71, 14.51], [4.758, 4.127, 22.418], [2.034, 0.626, 22.218], [8.442, 8.017, 18.156], [0.624, 5.88, 22.706], [1.993, 9.382, 24.179], [3.286, 4.126, 23.806], [7.244, 2.381, 24.188], [7.286, 4.124, 22.225], [-0.206, 9.082, 16.605], [2.328, 4.011, 19.994], [9.918, 9.355, 18.843], [7.286, 0.634, 22.225], [3.368, 1.988, 19.908], [7.285, 7.628, 22.224], [4.434, 9.378, 24.23], [3.286, 0.627, 23.804], [8.636, 5.892, 20.014], [5.873, 5.877, 22.708], [8.481, 4.152, 14.491], [3.288, 7.627, 23.808], [7.243, 9.382, 24.179], [-0.099, 0.318, 15.156], [2.036, 4.13, 22.22], [3.934, 6.536, 16.894], [8.538, 7.628, 23.808], [9.687, 2.377, 24.229], [10.007, 0.628, 22.414], [6.511, 4.488, 18.2], [0.911, 5.827, 20.618], [4.434, 2.376, 24.232], [4.006, 3.992, 18.722], [6.008, 9.232, 20.586], [1.9, 0.733, 20.126], [7.244, 5.88, 24.181], [1.373, 0.004, 18.261], [8.786, 9.078, 20.397], [2.036, 7.628, 22.224], [0.623, 9.379, 22.704], [8.539, 0.628, 23.809], [5.102, 9.369, 14.594], [4.198, 1.272, 15.498], [8.582, 2.744, 16.831], [4.949, 0.06, 18.775], [4.95, 9.222, 19.45], [3.618, 7.867, 16.245], [8.443, 9.224, 15.186], [3.445, 9.014, 17.27], [9.576, 9.747, 15.576], [2.275, 8.005, 15.516], [9.944, 1.468, 14.547], [9.168, 3.049, 14.288], [10.083, 6.641, 14.828], [1.126, 4.292, 18.529], [8.424, 2.006, 18.151], [5.341, 9.322, 13.289], [4.493, 1.974, 16.783], [2.762, 0.742, 15.448], [9.3, 0.751, 18.302], [5.15, 0.047, 15.337], [6.971, 1.577, 18.269], [7.084, 6.437, 15.887], [4.778, 8.193, 15.249], [5.51, 7.966, 18.696]]}, "run_times": ["melt and quench of 2 cells with the learned potential PET-MAD, 64 runs (168 atoms): 2,124 to 6,098 s each on 4 vCPUs (AMD EPYC, Intel Xeon).", "r²SCAN relaxation, 128 runs (168 atoms): 118 to 1,279 s each on 16 vCPUs (AMD EPYC, Intel Xeon).", "HSE06 single point, 4 runs (168 atoms): 417 to 1,063 s each on 16 vCPUs (AMD EPYC, Intel Xeon)."]}